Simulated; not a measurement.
{"formula": "CuHfNS", "space_group": "R-3m", "property": "elastic stiffness", "method": {"name": "r²SCAN, from the stresses under strains of about 1% with the atoms relaxed, at 0 K", "program": "dft", "known_error": "In our tests of r²SCAN on semiconductors and insulators without moments, the bulk modulus was typically 6% from the measured one (167 crystals), and the shear modulus 4%, mostly too high (57)."}, "notes": ["The constants are the independent ones, in Voigt's notation, with x along a and y in the plane of a and b.", "The first three moduli are a polycrystal's, as Hill's means of Reuss's and Voigt's bounds, and they give the sound speeds and the Debye temperature. The hydrostatic bulk modulus is a single crystal's, in the limit of zero pressure. The minimum conductivity is Cahill's estimate of what vibrations alone would carry in the same solid fully disordered, at high temperature, and isn't the crystal's.", "An elastically stable crystal can still have unstable vibrations.", "The values leave out spin–orbit coupling.", "The remaining notes are on the crystal's structure and ground state.", "r²SCAN puts Cu's and Ag's filled d levels too high, so such a compound's gap is typically 0.6 to 1.1 eV too narrow, and can close."], "structure": {"cell": {"a": 3.634, "c": 29.394}, "sites": [["Cu", "6c", 0, 0, 0.1908], ["Hf", "6c", 0, 0, 0.377], ["N", "6c", 0, 0, 0.3042], ["S", "6c", 0, 0, 0.1084]], "relaxed_in": "r²SCAN", "starting_structure": "a calculated one from the Alexandria database"}, "values": {"bulk_modulus_GPa": 153, "shear_modulus_GPa": 61.4, "young_modulus_GPa": 162, "poisson_ratio": 0.32, "elastically_stable": true, "elastic_constants_GPa": {"C11": 240, "C12": 141, "C13": 96.4, "C33": 234, "C44": 70.6, "C14": -11.3}, "density_g_per_cm3": 8.54, "hydrostatic_bulk_modulus_GPa": 152, "bulk_modulus_bounds_GPa": [152, 154], "shear_modulus_bounds_GPa": [59.3, 63.5], "universal_anisotropy_index": 0.37, "bulk_over_shear_modulus": 2.49, "young_moduli_along_x_y_z_GPa": [145, 145, 186], "linear_compressibilities_along_x_y_z_per_TPa": [1.95, 1.95, 2.66], "longitudinal_sound_speed_km_per_s": 5.25, "transverse_sound_speed_km_per_s": 2.68, "mean_sound_speed_km_per_s": 3.0, "debye_temperature_K": 371, "minimum_lattice_thermal_conductivity_W_per_m_K": 1.0}, "ground_state": {"method": "r²SCAN", "program": "dft", "energy_above_hull_meV_per_atom": 58, "magnetic_order": "none"}, "run_times": {"this_property": ["r²SCAN relaxation in a fixed cell for the elastic constants, 4 runs (8 atoms, 169 k-points, 4 steps): 7 to 15 s each on 16 vCPUs (Intel Xeon), summing to 48 s.", "r²SCAN relaxation in a fixed cell for the elastic constants (8 atoms, 169 k-points, 2 steps): 10 s on 4 vCPUs (Intel Xeon).", "Together these used 13 vCPU-minutes."]}}